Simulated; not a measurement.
{"formula": "Eu(SO4)(OH)", "space_group": "P2_1/c", "property": "electric field gradients and quadrupole couplings", "method": {"name": "r²SCAN", "program": "dft", "known_error": "In our tests on 74 crystals, none a known magnet or with a U, 83 quadrupole couplings lay typically 10% from the measured ones, but small ones can be far off, and in four salts with nearly degenerate d orbitals Fe's Mössbauer splittings were mostly 1.6 to 3 times too large."}, "notes": ["The gradients are for atoms at rest. Vzz is the tensor's principal value of largest size. A coupling is the size of eQVzz/h, for the isotope's tabulated quadrupole moment Q (Stone, IAEA, INDC(NDS)-0833, 2021). A site's number counts its element's sites in the structure's order.", "Spin–orbit coupling is left out, which can move the gradients at and beside Eu. In our tests it moved some heavy elements' by next to nothing, and Bi's in Bi₂Se₃ by over half.", "The gradients are those of the magnetic state, whose order, uneven filling of the orbitals or slight distortion can give a site a gradient or an asymmetry that the structure's symmetry forbids. Where it makes a site's atoms differ, the largest is given. An NQR line leaves out the hyperfine field of that order, which would split it.", "Our tests had no ²H. Where water or a CH₃, NH₃ or NH₄ group turns, a measured coupling is an average, and can be far smaller.", "The remaining notes are on the crystal's structure and ground state.", "r²SCAN puts Eu's filled 4f levels too high, which narrows the gap of a compound of divalent Eu or closes it, and its volume can be 5% too small. It also binds trivalent Eu too weakly, by about 0.6 eV for each Eu atom beyond its usual error, in our test against measurement.", "Beside the open 4f shell of trivalent Ce, Eu or Yb, the gap in r²SCAN usually opens at the 4f levels, and was 4 to 8 times too narrow in our tests on five oxides.", "r²SCAN can choose the wrong magnetic order, or give one to a crystal that really has none."], "caution": "The crystal's structure or ground state is in some doubt; see the notes after the results.", "values": {"sites": {"Eu": {"Vzz_1e21_V_per_m2": null}, "H": {"Vzz_1e21_V_per_m2": 4.05, "asymmetry": 0.02, "isotope": "2H", "quadrupole_coupling_size_MHz": 0.28, "highest_NQR_line_MHz": 0.211}, "S": {"Vzz_1e21_V_per_m2": 1.5, "asymmetry": 0.44, "isotope": "33S", "quadrupole_coupling_size_MHz": 2.52, "highest_NQR_line_MHz": 1.3}, "O1": {"Vzz_1e21_V_per_m2": 13.5, "asymmetry": 0.3, "Vzz_axis": "towards a neighbouring S", "isotope": "17O", "quadrupole_coupling_size_MHz": 8.34, "highest_NQR_line_MHz": 2.46}, "O2": {"Vzz_1e21_V_per_m2": 13.4, "asymmetry": 0.04, "Vzz_axis": "towards a neighbouring S", "isotope": "17O", "quadrupole_coupling_size_MHz": 8.3, "highest_NQR_line_MHz": 2.49}, "O3": {"Vzz_1e21_V_per_m2": 10.7, "asymmetry": 0.18, "Vzz_axis": "towards a neighbouring H", "isotope": "17O", "quadrupole_coupling_size_MHz": 6.62, "highest_NQR_line_MHz": 1.97}, "O4": {"Vzz_1e21_V_per_m2": 13.0, "asymmetry": 0.1, "Vzz_axis": "towards a neighbouring S", "isotope": "17O", "quadrupole_coupling_size_MHz": 8.04, "highest_NQR_line_MHz": 2.41}, "O5": {"Vzz_1e21_V_per_m2": 13.4, "asymmetry": 0.17, "Vzz_axis": "towards a neighbouring S", "isotope": "17O", "quadrupole_coupling_size_MHz": 8.32, "highest_NQR_line_MHz": 2.48}}}, "structure": {"cell": {"a": 4.456, "b": 12.336, "c": 6.984, "beta": 111.12}, "sites": [["Eu", "4e", 0.1614, 0.063, 0.3015], ["H", "4e", 0.2064, 0.6533, -0.028], ["S", "4e", 0.4104, 0.1466, 0.892], ["O", "4e", 0.1969, 0.0692, 0.9506], ["O", "4e", 0.2377, 0.2493, 0.8268], ["O", "4e", 0.2287, 0.5829, 0.0379], ["O", "4e", 0.297, 0.6649, 0.4295], ["O", "4e", 0.4802, 0.0984, 0.7196]], "relaxed_in": "r²SCAN", "starting_structure": "a measured one from the Crystallography Open Database"}, "ground_state": {"method": "r²SCAN", "program": "dft", "energy_above_hull_meV_per_atom": 0, "magnetic_order": "ferromagnetic", "kind_of_order_is_decided_in_this_method": false}, "notes_on_the_results": {"notes": ["In 10²¹ V/m², Vzz comes out as −7.74 (asymmetry 0.61) at Eu. That isn't given as a value, since the f shell isn't half full, and this calculation can't be relied on for which of its orbitals are filled.", "By Löwdin's projections, O1's p orbital along the axis of Vzz holds 1.44 electrons, and the two across it 1.77 each on average; O2's p orbital along the axis of Vzz holds 1.44 electrons, and the two across it 1.77 each on average; O5's p orbital along the axis of Vzz holds 1.44 electrons, and the two across it 1.78 each on average. These counts move charge from anions to cations, so they compare only between sites with like neighbours, and to about 0.03 electron. In our tests such counts followed large changes of a gradient, but not always those of about 10%.", "The remaining notes are on the crystal's structure and ground state.", "Its Eu has a moment of about 6 μB, which marks it as trivalent, or nearly so. The real trivalent ion has no moment in its ground state, since its orbital moment, which is left out here, cancels its spin. r²SCAN also puts its one empty majority-spin 4f level at or just above the Fermi level, which closes any real gap or makes it far too narrow.", "The magnetic order is undecided, since the lowest states are too close to rank with confidence."]}, "run_times": {"this_property": ["r²SCAN single point with electric field gradients (32 atoms, 108 k-points, spin-polarised): 93 s on 16 vCPUs (AMD EPYC).", "r²SCAN single point (32 atoms, 108 k-points, spin-polarised): 1.7 min on 16 vCPUs (AMD EPYC).", "Together these used 51 vCPU-minutes."]}}